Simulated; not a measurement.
{"material": "Pb(001) on TiSi₂(010) (C49 structure)", "family": "metal films on silicides and a germanide", "design": {"metal": "Pb(001)", "substrate": "C49-TiSi2(010)"}, "interface": "Pb(001) on TiSi₂(010) (C49 structure)", "metal_structure": "fcc", "model": "A clean film on a clean face, at 0 K. It is strained to a common cell with at least six of its atoms to a layer, and never to a smaller one or a multiple of that, even where the two lattices match, so it usually meets the face at many different sites. The work of adhesion is the work to part them, or twice the metal's surface energy if that is less. The contact angle follows from it by the Young–Dupré equation.", "method": "r²SCAN+rVV10 with PAW at 450 eV, in the DFT code. The learned potential PET-MAD searched for the face's reconstruction and the film's placing, and DFT relaxed the lowest that it found, with the ceramic's lower half held and the film's outer layers rigid. There is no dipole correction. Each material's crystal and surface energy, and an insulator's band edges, were calculated once beforehand, and aren't among this design's timed runs.", "check_against_measurements": {"summary": "No measurement of wetting was found for these crystals, so the values are unchecked. On insulating oxides and halides, the same method's changes were 0.73 J/m² off, against 0.84 for predicting none.", "properties": {}}, "known_limit": "The work to part is the strained film's, while the metal's surface energy is the unstrained one. The contact angle, the cap on the work of adhesion and any interface energy therefore mix the two, and may be biased where the strain changes the film's area by over 5%, as it does in this cell. The size of that bias wasn't calculated.", "work_of_adhesion_J_per_m2": 0.93, "work_to_part_J_per_m2": 1.09, "work_to_part_before_sides_relax_J_per_m2": 1.25, "work_to_part_by_PET_MAD_J_per_m2": 0.91, "given_back_as_sides_relax_J_per_m2": {"film": 0.12, "ceramic": 0.05}, "contact_angle_degrees": 0, "metal_surface_energy_J_per_m2": 0.47, "ceramic_surface_energy_mean_of_both_faces_J_per_m2": 2.02, "first_layer_above_highest_ceramic_atom_angstrom": 2.37, "first_layer_to_nearest_ceramic_atom": {"Pb–Si": {"least_angstrom": 2.8, "mean_angstrom": 2.87, "film_atoms": 9, "film_atoms_near_the_least": 9, "near_means_within_angstrom": 0.35}, "Pb–Ti": {"least_angstrom": 3.25, "mean_angstrom": 3.45, "film_atoms": 9, "film_atoms_near_the_least": 8, "near_means_within_angstrom": 0.35}}, "in_the_top_angstrom_of_a_cell_of_the_bare_face": "1 Si and 1 Ti", "area_angstrom2": 100.4, "film_principal_strains": [-0.0412, -0.0522], "angle_as_laid_between_film_shortest_in_plane_bond_and_face_shortest_repeat_degrees": 45.3, "k_mesh": [3, 3, 1], "crystals": ["TiSi₂ is indexed in Cmcm, with a = 3.521 Å, b = 13.469 Å, c = 3.562 Å, as DFT relaxed it. It started from the Materials Project's entry mp-1077503, which PET-MAD relaxed first."], "structure_relaxed_by_PET_MAD": {"cell_angstrom": [[7.043, 7.125, 0.0], [-7.043, 7.125, 0.0], [0.0, 0.0, 33.44]], "elements": ["Si", "Si", "Si", "Si", "Si", "Si", "Si", "Si", "Ti", "Ti", "Ti", "Ti", "Ti", "Ti", "Ti", "Ti", "Si", "Si", "Si", "Si", "Si", "Si", "Si", "Si", "Si", "Si", "Si", "Si", "Si", "Si", "Si", "Si", "Ti", "Ti", "Ti", "Ti", "Ti", "Ti", "Ti", "Ti", "Si", "Si", "Si", "Si", "Si", "Si", "Si", "Si", "Si", "Si", "Si", "Si", "Si", "Si", "Si", "Si", "Ti", "Ti", "Ti", "Ti", "Ti", "Ti", "Ti", "Ti", "Si", "Si", "Si", "Si", "Si", "Si", "Si", "Si", "Si", "Si", "Si", "Si", "Si", "Si", "Si", "Si", "Ti", "Ti", "Ti", "Ti", "Ti", "Ti", "Ti", "Ti", "Si", "Si", "Si", "Si", "Si", "Si", "Si", "Si", "Pb", "Pb", "Pb", "Pb", "Pb", "Pb", "Pb", "Pb", "Pb", "Pb", "Pb", "Pb", "Pb", "Pb", "Pb", "Pb", "Pb", "Pb", "Pb", "Pb", "Pb", "Pb", "Pb", "Pb", "Pb", "Pb", "Pb", "Pb", "Pb", "Pb", "Pb", "Pb", "Pb", "Pb", "Pb", "Pb"], "positions_angstrom": [[-3.527, 4.448, 5.5], [-3.527, 8.01, 5.5], [-0.005, 0.886, 5.5], [-0.005, 4.448, 5.5], [-0.005, 8.01, 5.5], [-0.005, 11.573, 5.5], [3.516, 4.448, 5.5], [3.516, 8.01, 5.5], [-1.765, 6.23, 5.985], [-1.765, 9.792, 5.985], [1.756, 2.667, 5.985], [1.756, 6.23, 5.985], [1.756, 9.792, 5.985], [-5.286, 6.23, 5.985], [5.278, 6.23, 5.985], [-1.765, 2.667, 5.985], [-1.764, 4.451, 7.952], [-1.764, 8.013, 7.952], [-5.285, 8.013, 7.952], [1.758, 4.451, 7.952], [1.758, 8.013, 7.952], [1.758, 11.575, 7.952], [-1.764, 11.575, 7.952], [5.279, 8.013, 7.952], [-3.524, 6.232, 7.958], [-3.524, 9.795, 7.958], [-0.003, 2.67, 7.958], [-0.003, 6.232, 7.958], [-0.003, 9.795, 7.958], [-0.003, 13.357, 7.958], [3.519, 6.232, 7.958], [3.519, 9.795, 7.958], [-3.522, 4.452, 9.954], [-3.522, 8.015, 9.954], [-0.001, 0.89, 9.954], [-0.001, 4.452, 9.954], [-0.001, 8.015, 9.954], [-0.001, 11.577, 9.954], [3.52, 4.452, 9.954], [3.52, 8.015, 9.954], [-1.761, 6.234, 10.545], [-1.761, 9.797, 10.545], [1.761, 2.672, 10.545], [1.761, 6.234, 10.545], [1.761, 9.797, 10.545], [-5.282, 6.234, 10.545], [5.282, 6.234, 10.545], [-1.761, 2.672, 10.545], [-1.76, 4.453, 12.132], [-1.76, 8.013, 12.132], [-5.279, 8.014, 12.132], [1.761, 4.451, 12.133], [1.761, 8.016, 12.132], [1.764, 11.578, 12.132], [-1.758, 11.576, 12.132], [5.285, 8.016, 12.133], [-3.518, 6.232, 12.743], [-3.519, 9.789, 12.741], [0.002, 2.671, 12.736], [-0.003, 6.233, 12.742], [0.003, 9.795, 12.736], [0.009, 13.359, 12.741], [3.524, 6.235, 12.725], [3.524, 9.802, 12.742], [-3.519, 4.459, 14.753], [-3.519, 8.013, 14.749], [0.004, 0.896, 14.73], [0.001, 4.452, 14.73], [0.002, 8.02, 14.733], [0.004, 11.577, 14.727], [3.524, 4.459, 14.71], [3.523, 8.015, 14.716], [-1.76, 6.236, 14.767], [-1.758, 9.796, 14.747], [1.761, 2.672, 14.747], [1.766, 6.238, 14.733], [1.761, 9.802, 14.752], [-5.278, 6.237, 14.765], [5.279, 6.238, 14.73], [-1.758, 2.677, 14.752], [-1.762, 4.455, 16.751], [-1.761, 8.008, 16.747], [-5.276, 8.008, 16.747], [1.771, 4.459, 16.698], [1.77, 8.01, 16.709], [1.765, 11.581, 16.747], [-1.767, 11.585, 16.696], [5.275, 8.011, 16.704], [-3.523, 6.237, 17.467], [-3.518, 9.832, 17.234], [0.011, 2.669, 17.352], [0.041, 6.232, 17.234], [-0.006, 9.802, 17.359], [-0.036, 13.358, 17.22], [3.526, 6.23, 17.43], [3.523, 9.761, 17.265], [5.75, 13.432, 19.775], [8.193, 11.1, 19.8], [3.467, 15.7, 19.792], [3.432, 11.195, 19.765], [5.752, 8.774, 19.813], [1.152, 13.473, 19.807], [8.187, 15.823, 19.838], [10.518, 13.482, 20.226], [5.792, 18.198, 19.793], [5.837, 15.828, 22.519], [8.147, 13.447, 22.611], [10.521, 11.036, 22.57], [3.458, 13.464, 22.66], [5.821, 11.088, 22.547], [8.14, 8.727, 22.511], [1.101, 11.079, 22.543], [3.464, 8.752, 22.618], [5.842, 6.339, 22.595], [5.791, 13.494, 25.463], [8.139, 11.119, 25.463], [3.444, 15.869, 25.463], [3.444, 11.119, 25.463], [5.791, 8.744, 25.463], [1.096, 13.494, 25.463], [8.139, 15.869, 25.463], [10.486, 13.494, 25.463], [5.791, 18.244, 25.463], [5.791, 15.869, 27.94], [8.139, 13.494, 27.94], [10.486, 11.119, 27.94], [3.444, 13.494, 27.94], [5.791, 11.119, 27.94], [8.139, 8.744, 27.94], [1.096, 11.119, 27.94], [3.444, 8.744, 27.94], [5.791, 6.369, 27.94]]}, "structure_relaxed_by_DFT": {"cell_angstrom": [[7.043, 7.125, 0.0], [-7.043, 7.125, 0.0], [0.0, 0.0, 33.44]], "elements": ["Si", "Si", "Si", "Si", "Si", "Si", "Si", "Si", "Ti", "Ti", "Ti", "Ti", "Ti", "Ti", "Ti", "Ti", "Si", "Si", "Si", "Si", "Si", "Si", "Si", "Si", "Si", "Si", "Si", "Si", "Si", "Si", "Si", "Si", "Ti", "Ti", "Ti", "Ti", "Ti", "Ti", "Ti", "Ti", "Si", "Si", "Si", "Si", "Si", "Si", "Si", "Si", "Si", "Si", "Si", "Si", "Si", "Si", "Si", "Si", "Ti", "Ti", "Ti", "Ti", "Ti", "Ti", "Ti", "Ti", "Si", "Si", "Si", "Si", "Si", "Si", "Si", "Si", "Si", "Si", "Si", "Si", "Si", "Si", "Si", "Si", "Ti", "Ti", "Ti", "Ti", "Ti", "Ti", "Ti", "Ti", "Si", "Si", "Si", "Si", "Si", "Si", "Si", "Si", "Pb", "Pb", "Pb", "Pb", "Pb", "Pb", "Pb", "Pb", "Pb", "Pb", "Pb", "Pb", "Pb", "Pb", "Pb", "Pb", "Pb", "Pb", "Pb", "Pb", "Pb", "Pb", "Pb", "Pb", "Pb", "Pb", "Pb", "Pb", "Pb", "Pb", "Pb", "Pb", "Pb", "Pb", "Pb", "Pb"], "positions_angstrom": [[-3.527, 4.448, 5.5], [-3.527, 8.01, 5.5], [-0.005, 0.886, 5.5], [-0.005, 4.448, 5.5], [-0.005, 8.01, 5.5], [-0.005, 11.573, 5.5], [3.516, 4.448, 5.5], [3.516, 8.01, 5.5], [-1.765, 6.23, 5.985], [-1.765, 9.792, 5.985], [1.756, 2.667, 5.985], [1.756, 6.23, 5.985], [1.756, 9.792, 5.985], [-5.286, 6.23, 5.985], [5.278, 6.23, 5.985], [-1.765, 2.667, 5.985], [-1.764, 4.451, 7.952], [-1.764, 8.013, 7.952], [-5.285, 8.013, 7.952], [1.758, 4.451, 7.952], [1.758, 8.013, 7.952], [1.758, 11.575, 7.952], [-1.764, 11.575, 7.952], [5.279, 8.013, 7.952], [-3.524, 6.232, 7.958], [-3.524, 9.795, 7.958], [-0.003, 2.67, 7.958], [-0.003, 6.232, 7.958], [-0.003, 9.795, 7.958], [-0.003, 13.357, 7.958], [3.519, 6.232, 7.958], [3.519, 9.795, 7.958], [-3.522, 4.452, 9.954], [-3.522, 8.015, 9.954], [-0.001, 0.89, 9.954], [-0.001, 4.452, 9.954], [-0.001, 8.015, 9.954], [-0.001, 11.577, 9.954], [3.52, 4.452, 9.954], [3.52, 8.015, 9.954], [-1.761, 6.234, 10.545], [-1.761, 9.797, 10.545], [1.761, 2.672, 10.545], [1.761, 6.234, 10.545], [1.761, 9.797, 10.545], [-5.282, 6.234, 10.545], [5.282, 6.234, 10.545], [-1.761, 2.672, 10.545], [-1.763, 4.454, 12.134], [-1.763, 8.015, 12.134], [-5.283, 8.015, 12.133], [1.759, 4.454, 12.133], [1.759, 8.016, 12.134], [1.76, 11.579, 12.134], [-1.762, 11.579, 12.133], [5.28, 8.016, 12.134], [-3.523, 6.235, 12.711], [-3.523, 9.795, 12.715], [-0.002, 2.673, 12.703], [-0.005, 6.236, 12.717], [-0.001, 9.798, 12.703], [0.001, 13.361, 12.715], [3.519, 6.236, 12.7], [3.52, 9.801, 12.716], [-3.523, 4.458, 14.748], [-3.523, 8.015, 14.742], [-0.003, 0.898, 14.725], [-0.002, 4.451, 14.728], [-0.002, 8.023, 14.728], [-0.002, 11.576, 14.725], [3.519, 4.459, 14.715], [3.519, 8.017, 14.719], [-1.766, 6.237, 14.751], [-1.758, 9.8, 14.732], [1.753, 2.675, 14.732], [1.76, 6.238, 14.723], [1.754, 9.799, 14.736], [-5.28, 6.236, 14.746], [5.277, 6.237, 14.721], [-1.758, 2.674, 14.736], [-1.761, 4.456, 16.704], [-1.764, 8.02, 16.7], [-5.287, 8.019, 16.699], [1.76, 4.457, 16.682], [1.757, 8.018, 16.684], [1.753, 11.583, 16.701], [-1.762, 11.585, 16.681], [5.277, 8.019, 16.682], [-3.53, 6.245, 17.426], [-3.521, 9.832, 17.163], [0.003, 2.674, 17.411], [0.028, 6.236, 17.184], [-0.006, 9.803, 17.415], [-0.031, 13.363, 17.169], [3.518, 6.237, 17.293], [3.518, 9.768, 17.212], [5.747, 13.39, 19.652], [8.195, 11.026, 19.849], [3.501, 15.667, 19.648], [3.371, 11.224, 19.613], [5.705, 8.804, 19.825], [1.127, 13.531, 19.715], [8.168, 15.776, 19.866], [10.53, 13.427, 20.13], [5.846, 18.168, 19.836], [5.831, 15.836, 22.322], [8.159, 13.449, 22.526], [10.531, 11.064, 22.529], [3.432, 13.47, 22.449], [5.827, 11.078, 22.28], [8.135, 8.761, 22.355], [1.053, 11.074, 22.311], [3.444, 8.739, 22.528], [5.82, 6.369, 22.529], [5.805, 13.474, 25.164], [8.152, 11.099, 25.164], [3.457, 15.849, 25.164], [3.457, 11.099, 25.164], [5.805, 8.724, 25.164], [1.109, 13.474, 25.164], [8.152, 15.849, 25.164], [10.5, 13.474, 25.164], [5.805, 18.224, 25.164], [5.805, 15.849, 27.641], [8.152, 13.474, 27.641], [10.5, 11.099, 27.641], [3.457, 13.474, 27.641], [5.805, 11.099, 27.641], [8.152, 8.724, 27.641], [1.109, 11.099, 27.641], [3.457, 8.724, 27.641], [5.805, 6.349, 27.641]]}, "work_of_adhesion_is_capped": "The calculated work to part is larger than the metal's own work of cohesion, so the work of adhesion is the latter. The work to part is the interface's, and a margin of under about 0.1 J/m² doesn't settle which would break first.", "notes_on_the_results": {"warnings": ["The ceramic's top, from which the height is taken, is at its highest Si, and 0.27 Å above the bare face's. Of the atoms in its outer 1 Å, 4 of 8 Si have risen by 0.15 to 0.29 Å. The rest have kept their heights within 0.1 Å."]}, "run_times": ["search of a film's placings with PET-MAD (132 atoms): 81 s on 16 vCPUs (AMD EPYC).", "r²SCAN+rVV10 relaxation of a slab, 5 runs (36 to 132 atoms): 71 to 706 s each on 16 vCPUs (AMD EPYC, Intel Xeon)."]}